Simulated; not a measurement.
{"formula": "NbV6Mo5", "space_group": "Cmmm", "property": "plasma frequency and Fermi velocity", "method": {"name": "r²SCAN", "program": "The DFT code and BoltzTraP2 26.3.1", "known_error": "In our tests on 28 metals, its plasma frequencies missed the measured ones by 13% in the median and were mostly too high, most of all in the magnets Fe and FeSn, at 1.7 and 2.6 times the measured."}, "notes": ["BoltzTraP2 interpolated the bands from 9936 irreducible k-points. The sums over the Fermi surface are at 300 K, without spin–orbit coupling. The plasma frequency is Drude's, unscreened. All electrons are taken to have one mean free path λ, which isn't calculated. Correlations that make electrons heavier are left out."], "structure": {"cell": {"a": 4.347, "b": 13.021, "c": 6.144}, "sites": [["Nb", "2a", 0, 0, 0], ["V", "4l", 0, 0.5, 0.2541], ["V", "8n", 0, 0.1691, 0.2529], ["Mo", "2d", 0, 0, 0.5], ["Mo", "4i", 0, 0.3333, 0], ["Mo", "4j", 0, 0.3331, 0.5]], "relaxed_in": "r²SCAN", "starting_structure": "a calculated one from the Alexandria database"}, "values": {"plasma_frequency_eV": 6.5, "rms_fermi_velocity_1e5_m_per_s": 5.14, "resistivity_times_mean_free_path_1e-16_ohm_m2": 6.8, "lowest_plasma_frequency_eV": 5.88, "highest_plasma_frequency_eV": 7.17, "resistivity_times_mean_free_path_along_best_axis_1e-16_ohm_m2": 5.84, "resistivity_times_mean_free_path_along_worst_axis_1e-16_ohm_m2": 7.8}, "ground_state": {"method": "r²SCAN", "program": "dft", "energy_above_hull_meV_per_atom": 28, "magnetic_order": "none"}, "notes_on_the_results": {"notes": ["The plasma frequency is 7.17 eV along c, 6.39 along a and 5.88 along b, with a root mean square of 6.50. On their own k-mesh, these sums have 0.89 states per eV and atom at the Fermi level.", "The resistivity times λ is 5.84 × 10⁻¹⁶ Ω m² along c, 7.05 along a and 7.80 along b, with a harmonic mean of 6.80."]}, "run_times": {"this_property": ["r²SCAN single point with band energies, 23 runs (12 atoms, 270 k-points): from 14 s (bands at 88 k-points) to 39 s (bands at 882 k-points) on 16 vCPUs (AMD EPYC), summing to 9.8 min.", "BoltzTraP2, band interpolation and Boltzmann transport, 4 runs (12 atoms, 13 bands): from 8 s (88 irreducible k-points) to 16 s (1,296 irreducible k-points) on 4 vCPUs (AMD EPYC), summing to 45 s.", "BoltzTraP2, band interpolation and Boltzmann transport, 2 runs (12 atoms, 13 bands): 50 s (3,531 irreducible k-points) and 5.9 min (9,936 irreducible k-points) on 32 vCPUs (Intel Xeon).", "Together these used 6.3 vCPU-hours."]}}